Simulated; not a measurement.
{"formula": "Y3Ag2Si4", "space_group": "C2/m", "property": "plasma frequency and Fermi velocity", "method": {"name": "r²SCAN", "program": "The DFT code and BoltzTraP2 26.3.1", "known_error": "In our tests on 28 metals, its plasma frequencies missed the measured ones by 13% in the median and were mostly too high, most of all in the magnets Fe and FeSn, at 1.7 and 2.6 times the measured."}, "notes": ["BoltzTraP2 interpolated the bands from 853 irreducible k-points. The sums over the Fermi surface are at 300 K, without spin–orbit coupling. The plasma frequency is Drude's, unscreened. All electrons are taken to have one mean free path λ, which isn't calculated. Correlations that make electrons heavier are left out."], "structure": {"cell": {"a": 10.744, "b": 4.228, "c": 8.22, "beta": 103.51}, "sites": [["Y", "2a", 0, 0, 0], ["Y", "4i", 0.339, 0, 0.3264], ["Ag", "4i", 0.3838, 0, 0.7181], ["Si", "4i", 0.0577, 0, 0.3951], ["Si", "4i", 0.279, 0, 0.9508]], "relaxed_in": "r²SCAN", "starting_structure": "a calculated one from the Alexandria database"}, "values": {"plasma_frequency_eV": 3.29, "rms_fermi_velocity_1e5_m_per_s": 4.91, "resistivity_times_mean_free_path_1e-16_ohm_m2": 24.6, "lowest_plasma_frequency_eV": 2.66, "highest_plasma_frequency_eV": 3.6, "resistivity_times_mean_free_path_along_best_axis_1e-16_ohm_m2": 21.3, "resistivity_times_mean_free_path_along_worst_axis_1e-16_ohm_m2": 29.2}, "ground_state": {"method": "r²SCAN", "program": "dft", "energy_above_hull_meV_per_atom": 4, "magnetic_order": "none"}, "notes_on_the_results": {"notes": ["The plasma frequency is 3.60 eV along b, 3.53 at 7° from [10−1] and 2.66 at 22° from [101], with a root mean square of 3.29. On their own k-mesh, these sums have 0.35 states per eV and atom at the Fermi level.", "The resistivity times λ is 21.3 × 10⁻¹⁶ Ω m² at 12° from a, 24.5 along b and 29.2 at 12° from the normal to the ab plane, with a harmonic mean of 24.6."]}, "run_times": {"this_property": ["r²SCAN single point with band energies, 5 runs (9 atoms, 240 k-points): from 9 s (bands at 128 k-points) to 20 s (bands at 320 k-points) on 16 vCPUs (AMD EPYC), summing to 74 s.", "BoltzTraP2, band interpolation and Boltzmann transport, 3 runs (9 atoms, 4 bands): from 3 s (128 irreducible k-points) to 8 s (853 irreducible k-points) on 4 vCPUs (AMD EPYC), summing to 17 s.", "Together these used 21 vCPU-minutes."]}}